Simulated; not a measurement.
{"formula": "Li2FeO3", "space_group": "C2/m", "property": "magnetic ground state among collinear orders", "method": {"name": "r²SCAN+U (U = 2.5 eV on Fe)", "program": "dft", "known_error": "On oxides and halides with a U in our tests, it told rightly whether a magnet has a net moment or is an antiferromagnet in 158 of 184, missed measured ordered moments by 0.3 μB on average, and gave an order to 10 of 11 that really have none. Its competing phases and elements may have used any of our builds. Put on one zero, their energies agreed within 0.13 meV per atom in nine of ten, but about one magnetic run in fifty ended in another state."}, "notes": ["The moments are spins alone, and a site's is that within a sphere whose radius is about 0.4 of its atom's shortest bond.", "A label such as O2 counts that element's sites, in the structure's order.", "In our tests on oxides, the gap in r²SCAN with a U missed measured ones by 0.5 eV on average, and was about as often too wide as too narrow."], "caution": "Some of these results are doubtful; see the notes after them.", "structure": {"cell": {"a": 5.202, "b": 8.362, "c": 5.172, "beta": 113.7}, "sites": [["Li", "2a", 0, 0, 0], ["Li", "2d", 0, 0.5, 0.5], ["Li", "4g", 0, 0.3351, 0], ["Fe", "4h", 0, 0.1708, 0.5], ["O", "4i", 0.2091, 0, 0.7317], ["O", "8j", 0.239, 0.3207, 0.7277]], "relaxed_in": "r²SCAN+U (U = 2.5 eV on Fe)", "starting_structure": "a calculated one from the Materials Project"}, "values": {"magnetic_order": "antiferromagnetic", "kind_of_order_is_decided_in_this_method": true, "net_moment_μB_per_formula_unit": 0.0, "site_moments_μB": {"Fe": [3.24, -3.24], "O2": [0.05, -0.05]}, "list_of_orders": [{"order": "the ground state's order (spins opposed in all of the Fe–Fe pairs at 2.87 Å, all at 2.90 Å, none at 4.97 Å and half at 5.16 Å)", "energy_meV_per_magnetic_atom": -55}, {"order": "spins opposed in all of the Fe–Fe pairs at 2.87 Å, all at 2.90 Å, all at 4.97 Å and none at 5.16 Å", "energy_meV_per_magnetic_atom": -53}, {"order": "spins opposed in all of the Fe–Fe pairs at 2.87 Å, half at 2.90 Å, half at 4.97 Å and all at 5.16 Å", "energy_meV_per_magnetic_atom": -45}, {"order": "spins opposed in all of the Fe–Fe pairs at 2.87 Å, half at 2.90 Å, half at 4.97 Å and half at 5.16 Å", "energy_meV_per_magnetic_atom": -44}, {"order": "parallel spins", "energy_meV_per_magnetic_atom": 0}]}, "ground_state": {"method": "r²SCAN+U", "program": "dft", "energy_above_hull_meV_per_atom": 1}, "notes_on_the_results": {"notes": ["By their coarse meshes of k-points, the list's energies can be several meV off.", "Spins are opposed in all of the Fe–Fe pairs at 2.86 Å and in all at 2.92 Å.", "This is the lowest state found from 13 collinear starts. The list's distances and energies, per Fe, are from rougher runs with fewer k-points, on the structure relaxed from parallel spins. With the two compared states relaxed and with the full k-points, this state lies 59 meV per Fe below parallel spins. The list leaves out further states, from −36 up.", "The electrons with a U may settle in several states, and this is the lowest that a search found in this cell."]}}